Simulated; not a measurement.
{"material": "amorphous ZrO₂", "defect": "interstitial Fe", "method": "These results are calculated by density functional theory, in the hybrid HSE06 unless a key names another functional. The film is modelled by 6 periodic cells, with no surface, which were chosen from 12 for a low energy and a wide gap. First the learned potential PET-MAD-S 1.6 quenched them from the melt at about 70 K/ps, with springs to keep hot anions from pairing. r²SCAN then aged each by keeping whichever of over 100 local disturbances lowered it, and r²SCAN+rVV10 relaxed it to zero stress. Plain r²SCAN then relaxed its atoms once more. Each site is a random hollow of a cell. The film only relaxes about the defect, and isn't melted or annealed with it, so an impurity that was there during growth may be bonded otherwise. The search can move the defect by a bond or more, and to another place at each charge. Our plane-wave PAW DFT code relaxed each charge at fixed volume and spin, first in r²SCAN (500 eV) from distorted starts and from the neighbouring charges' structures, and then in HSE06 (450 eV) from the best of those, at Γ. Spin–orbit coupling and zero-point motion are left out. Charged cells have Kumagai and Oba's correction, and vertical levels that of Gake et al., both in our own code, with the film's dielectric constants from perturbation theory in r²SCAN, at Γ in one to three of its cells.", "known_error": "In our tests, mostly on vacancies, H and main-group guests in oxides and nitrides, a site's thermodynamic level in HSE06 moved by 0.05 eV in VASP at the same structures (root mean square), by 0.2 in a cell four times as large, and by 0.2 with 60% more starts, which moved a mean of six sites by 0.1. Most hardly moved, and a few by 1 eV or more. Those starts moved HSE06's vertical levels by 0.4 eV, and formation energies in both HSE06 and r²SCAN by 0.2, apart from two sites in Si₃N₄. Where we compared them, HSE06's gaps of such cells lay from about 1.5 eV under measured ones (SiO₂ and AlN) to about 1 over (Nb₂O₅), so whether a level near an edge is in a real film's gap isn't settled.", "check_against_measurements": "In HSE06, eleven vertical levels in amorphous oxides were 0.9 eV from measured absorption, photoemission and detrapping energies (root mean square), which misses our bar of 0.6, though an absorption also has the attraction that these leave out. The error in a change was 1.2 eV, against 2.1 for predicting none. HSE06's thermodynamic levels in two silicate glasses failed against redox potentials in melts: under 80% of pairs were in order, and changes were worse than predicting none. A melt compensates each charge and these cells don't, and the errors follow the defect's charge, by about 1 eV for each unit.", "definitions": "A level is the Fermi level at which two relaxed charges are equal in energy, whatever barrier lies between them. A vertical level keeps the atoms of its first charge, and has no attraction between electron and hole. Each method's edges are its own highest filled and lowest empty levels of the same cell with nothing added. They can be tail states, and they and the film's own traps can lie on the miscoordinated atoms that a fast quench leaves. U is the level at which a charge gains an electron less that at which it loses one. It is given only at sites where every carrier is on or beside the defect, and the spin on the Fe changes in both steps with no bond between anions made or broken, so its mean needn't be the difference of the mean levels. A carrier counts as spread if under about half of it lies in a sphere of 15 atoms' volume. So small a cell can't hold a shallow, hydrogen-like state. A state with no unpaired electron is spin-restricted. Each method has its own state of each charge, which is the lowest that it found, except that one with a spread carrier has to be 0.7 eV lower to count, and one with a carrier trapped elsewhere 0.5 eV. Charges that weren't tried can be lower, as the film itself can trap further carriers. A bond is any contact within 0.45 Å of the covalent radii's sum that no third atom bridges at over 80°. Formation energies have the Fermi level at the method's own valence edge, and exchange atoms with bcc Fe. They leave out what the glass itself gained, where undoing the defect shows a gain. If the Fe held all the change, its formal valence would be the charge. An atom's spin or share is that in its Voronoi cell.", "charges_tried": ["+4", "+3", "+2", "+1", "0"], "site": "6 of 6", "place_angstrom": [11.01, 9.74, 8.02], "the_host_cells_atoms_by_number_of_bonds_in_r2scan": {"O": {"2": 3, "3": 46, "4": 23}, "Zr": {"5": 1, "6": 15, "7": 19, "8": 1}}, "structure_before_relaxing_made_from_the_r2scan_host": {"lattice_angstrom": [[10.994, 0.081, 0.074], [0.081, 10.905, 0.126], [0.074, 0.126, 11.398]], "positions_angstrom": {"O1": [4.86, 6.27, 2.72], "O2": [1.33, 9.78, 9.16], "O3": [1.56, 4.63, 2.19], "O4": [8.63, 9.08, 5.44], "O5": [1.15, 8.59, 0.86], "O6": [3.17, 3.55, 7.18], "O7": [1.29, 1.63, 1.76], "O8": [3.25, 0.79, 4.55], "O9": [8.78, 1.88, 11.35], "O10": [1.94, 6.89, 8.3], "O11": [4.23, 0.2, 7.14], "O12": [4.74, 4.0, 4.58], "O13": [1.36, 8.25, 5.72], "O14": [10.68, 7.02, 3.38], "O15": [9.12, 9.49, 0.29], "O16": [6.85, 5.17, 5.95], "O17": [9.93, 2.84, 2.06], "O18": [4.96, 5.86, 8.53], "O19": [7.55, 9.6, 9.31], "O20": [2.74, 5.62, 5.71], "O21": [7.05, 10.8, 6.62], "O22": [7.15, 7.21, 10.56], "O23": [6.08, 8.7, 4.34], "O24": [2.41, 1.27, 8.63], "O25": [8.53, 10.79, 3.04], "O26": [8.61, 3.41, 7.22], "O27": [5.68, 0.13, 3.44], "O28": [7.58, 5.42, 1.07], "O29": [0.25, 1.06, 4.26], "O30": [7.29, 3.99, 10.38], "O31": [9.87, 10.48, 9.27], "O32": [3.7, 9.11, 5.3], "O33": [3.99, 8.4, 8.26], "O34": [10.1, 6.32, 1.08], "O35": [4.88, 6.81, 5.82], "O36": [9.74, 4.17, 11.08], "O37": [2.22, 6.03, 0.09], "O38": [5.79, 3.35, 7.77], "O39": [5.4, 1.76, 5.48], "O40": [8.26, 4.4, 3.23], "O41": [3.13, 10.69, 11.05], "O42": [10.56, 3.95, 4.82], "O43": [4.65, 7.76, 10.76], "O44": [3.84, 3.52, 2.21], "O45": [0.65, 4.57, 8.17], "O46": [1.56, 3.14, 10.99], "O47": [7.77, 1.54, 8.84], "O48": [0.28, 0.12, 0.01], "O49": [0.97, 2.34, 6.91], "O50": [8.19, 2.13, 5.07], "O51": [9.76, 0.25, 6.69], "O52": [10.43, 7.45, 10.1], "O53": [6.68, 10.76, 0.66], "O54": [9.17, 5.47, 8.89], "O55": [4.88, 5.27, 11.4], "O56": [10.93, 6.08, 6.26], "O57": [7.51, 7.74, 2.2], "O58": [3.2, 4.48, 9.71], "O59": [2.13, 3.36, 4.54], "O60": [9.99, 8.19, 7.39], "O61": [2.49, 6.91, 3.2], "O62": [8.65, 6.5, 4.8], "O63": [4.62, 2.54, 10.69], "O64": [10.85, 9.64, 4.29], "O65": [10.77, 2.22, 9.39], "O66": [2.59, 9.57, 2.97], "O67": [6.43, 2.47, 2.07], "O68": [5.2, 10.3, 9.78], "O69": [3.85, 0.82, 1.68], "O70": [1.78, 10.8, 6.7], "O71": [5.13, 8.7, 1.71], "O72": [6.96, 8.06, 7.41], "Zr73": [1.81, 3.17, 8.94], "Zr74": [4.86, 4.76, 6.45], "Zr75": [8.81, 6.31, 2.68], "Zr76": [0.59, 2.77, 3.28], "Zr77": [10.78, 2.15, 0.3], "Zr78": [8.27, 11.0, 10.63], "Zr79": [2.06, 10.68, 1.35], "Zr80": [8.59, 9.63, 7.56], "Zr81": [4.85, 0.69, 11.36], "Zr82": [5.99, 8.37, 9.26], "Zr83": [1.09, 4.3, 6.12], "Zr84": [8.92, 3.3, 9.26], "Zr85": [1.01, 6.73, 1.73], "Zr86": [5.31, 10.55, 5.5], "Zr87": [2.97, 1.64, 6.38], "Zr88": [1.74, 10.13, 4.79], "Zr89": [10.83, 6.56, 8.28], "Zr90": [9.38, 0.24, 4.6], "Zr91": [4.16, 8.17, 3.35], "Zr92": [8.58, 4.17, 5.24], "Zr93": [4.9, 2.08, 3.3], "Zr94": [6.91, 7.29, 5.61], "Zr95": [7.09, 1.93, 6.89], "Zr96": [8.93, 6.11, 10.81], "Zr97": [6.99, 9.75, 2.47], "Zr98": [0.28, 0.51, 7.99], "Zr99": [10.95, 9.33, 10.79], "Zr100": [10.35, 7.87, 5.25], "Zr101": [8.01, 3.36, 1.32], "Zr102": [3.33, 10.3, 8.94], "Zr103": [2.94, 4.11, 0.49], "Zr104": [3.01, 7.53, 6.56], "Zr105": [3.26, 4.99, 3.58], "Zr106": [5.44, 4.09, 9.67], "Zr107": [3.37, 6.56, 9.74], "Zr108": [5.81, 6.78, 0.9], "Fe109": [11.01, 9.74, 8.02]}}, "gap_in_hse06_ev": 5.24, "gap_in_r2scan_ev": 4.07, "levels": [{"charges": "+4/+3", "above_valence_edge_in_hse06_ev": 0.44, "below_conduction_edge_in_hse06_ev": 4.8, "above_valence_edge_in_r2scan_ev": 0.27}, {"charges": "+3/+2", "above_valence_edge_in_hse06_ev": 2.52, "below_conduction_edge_in_hse06_ev": 2.72, "above_valence_edge_in_r2scan_ev": 1.89}, {"charges": "+2/+1", "above_valence_edge_in_hse06_ev": 3.7, "below_conduction_edge_in_hse06_ev": 1.54, "above_valence_edge_in_r2scan_ev": 2.89}, {"charges": "+1/0", "above_valence_edge_in_hse06_ev": 4.4, "below_conduction_edge_in_hse06_ev": 0.84, "above_valence_edge_in_r2scan_ev": 3.48, "notes_on_hse06": ["Here the spin changes on the atoms beside the Fe, and hardly on the Fe itself."]}], "vertical_levels": [{"from_charge": "+4", "to_charge": "+3", "above_valence_edge_in_hse06_ev": 1.86, "below_conduction_edge_in_hse06_ev": 3.38}, {"from_charge": "+3", "to_charge": "+4", "above_valence_edge_in_hse06_ev": -0.68, "below_conduction_edge_in_hse06_ev": 5.92, "notes_on_hse06": ["Here it lies within the valence band."]}, {"from_charge": "+3", "to_charge": "+2", "above_valence_edge_in_hse06_ev": 3.61, "below_conduction_edge_in_hse06_ev": 1.63}, {"from_charge": "+2", "to_charge": "+3", "above_valence_edge_in_hse06_ev": 1.33, "below_conduction_edge_in_hse06_ev": 3.91}, {"from_charge": "+1", "to_charge": "+2", "above_valence_edge_in_hse06_ev": 2.66, "below_conduction_edge_in_hse06_ev": 2.58}], "u_by_charge_in_hse06_ev": {"+3": 2.08, "+2": 1.17}, "states_in_hse06": [{"charge": "+4", "unpaired_electrons": 4, "carriers": "on or beside the defect", "lowest_of_the_charges_tried_at_fermi_levels": "below 0.44 eV", "formation_energy_in_r2scan_ev": -5.53, "correction_included_in_hse06_ev": 2.0, "bonds_of_the_added_Fe": "O at 1.81, O at 1.82, O at 1.83, O at 1.88, O at 1.91 Å", "atoms_with_most_spin": [{"atom": "Fe109", "spin": 3.44}, {"atom": "O2", "spin": 0.26, "from_the_added_atom_angstrom": 1.9, "bonds": "Fe at 1.88, Zr at 2.20, Zr at 2.24 Å"}, {"atom": "O70", "spin": 0.14, "from_the_added_atom_angstrom": 1.8, "bonds": "Fe at 1.81, Zr at 2.18, Zr at 2.19, Zr at 2.59 Å"}], "other_minima": [{"uncorrected_energy_over_this_in_hse06_ev": -0.01, "unpaired_electrons": 6, "carriers": "some trapped elsewhere in the film"}, {"uncorrected_energy_over_this_in_hse06_ev": 0.07, "unpaired_electrons": 6, "carriers": "some trapped elsewhere in the film"}], "unpaired_electrons_tried_in_either_method": [0, 2, 4, 6], "starts": {"HSE06": 4, "r²SCAN": 22}, "largest_force_ev_per_angstrom": 0.021, "relaxed_positions_of_atoms_that_moved_over_0.15_angstrom": {"O2": [1.69, 9.44, 9.19], "O4": [8.45, 8.73, 5.47], "O6": [3.37, 3.56, 7.25], "O7": [1.23, 1.72, 1.64], "O8": [3.16, 0.73, 4.77], "O9": [8.67, 1.8, 11.17], "O11": [3.96, -0.13, 7.13], "O13": [1.4, 8.56, 6.27], "O14": [10.61, 7.17, 3.33], "O15": [9.09, 9.64, -0.23], "O16": [6.97, 5.03, 5.95], "O17": [9.81, 2.61, 2.05], "O18": [5.13, 5.89, 8.72], "O19": [7.41, 9.45, 9.14], "O21": [6.78, 10.62, 6.69], "O22": [7.26, 7.08, 10.61], "O24": [2.7, 1.35, 8.7], "O25": [8.6, 10.54, 2.97], "O26": [9.01, 3.03, 7.15], "O27": [5.72, 0.23, 3.58], "O29": [0.32, 1.11, 4.13], "O30": [7.08, 3.75, 10.53], "O31": [10.34, 10.44, 8.67], "O32": [3.58, 8.98, 5.25], "O33": [4.22, 8.39, 8.38], "O35": [5.01, 6.69, 6.09], "O36": [9.53, 4.09, 11.16], "O38": [6.1, 3.32, 7.89], "O39": [5.23, 1.74, 5.79], "O41": [3.35, 10.75, 11.27], "O43": [4.84, 7.87, 10.75], "O45": [0.8, 4.61, 8.09], "O46": [1.36, 3.31, 10.96], "O47": [8.04, 1.3, 8.67], "O48": [0.38, 0.16, -0.14], "O49": [1.09, 2.48, 6.9], "O50": [7.99, 2.15, 4.91], "O51": [9.15, 0.36, 6.33], "O53": [6.65, 10.75, 0.86], "O60": [10.19, 8.31, 7.43], "O62": [8.69, 6.34, 4.74], "O63": [4.31, 2.77, 10.95], "O64": [10.77, 9.7, 4.62], "O65": [10.66, 2.37, 9.33], "O66": [2.41, 9.62, 3.02], "O67": [6.21, 2.36, 1.87], "O68": [5.48, 11.17, 9.94], "O69": [3.74, 0.92, 1.97], "O70": [1.11, 10.99, 6.79], "O72": [7.28, 7.67, 7.4], "Zr74": [5.02, 4.62, 6.43], "Zr76": [0.62, 2.91, 3.16], "Zr78": [7.79, 10.98, 10.53], "Zr80": [8.42, 9.53, 7.4], "Zr81": [4.91, 1.02, 11.71], "Zr82": [6.18, 7.81, 9.11], "Zr83": [1.17, 4.41, 6.04], "Zr84": [8.69, 3.27, 9.37], "Zr86": [5.14, 10.47, 5.51], "Zr87": [3.1, 1.64, 6.62], "Zr90": [9.44, 0.47, 4.28], "Zr95": [7.12, 1.73, 6.78], "Zr97": [6.87, 9.69, 2.61], "Zr98": [-0.55, 1.38, 7.45], "Zr102": [3.7, 10.43, 9.23], "Zr104": [3.19, 7.5, 6.74], "Zr107": [3.41, 6.66, 9.89], "Fe109": [11.61, 9.55, 7.72]}}, {"charge": "+3", "unpaired_electrons": 5, "carriers": "on or beside the defect", "lowest_of_the_charges_tried_at_fermi_levels": "above 0.44 eV and below 2.52 eV", "formation_energy_in_r2scan_ev": -5.26, "correction_included_in_hse06_ev": 1.26, "bonds_of_the_added_Fe": "O at 1.87, O at 1.91, O at 2.01, O at 2.03, O at 2.04 Å", "atoms_with_most_spin": [{"atom": "Fe109", "spin": 4.17}, {"atom": "O2", "spin": 0.21, "from_the_added_atom_angstrom": 1.9, "bonds": "Fe at 1.87, Zr at 2.17, Zr at 2.24 Å"}, {"atom": "O70", "spin": 0.18, "from_the_added_atom_angstrom": 1.9, "bonds": "Fe at 1.91, Zr at 2.15, Zr at 2.22, Zr at 2.45 Å"}, {"atom": "O31", "spin": 0.15, "from_the_added_atom_angstrom": 2.0, "bonds": "Fe at 2.01, Zr at 2.12, Zr at 2.32, Zr at 2.38 Å"}], "other_minima": [{"uncorrected_energy_over_this_in_hse06_ev": 0.09, "unpaired_electrons": 5}], "unpaired_electrons_tried_in_either_method": [1, 3, 5], "starts": {"HSE06": 3, "r²SCAN": 18}, "largest_force_ev_per_angstrom": 0.023, "relaxed_positions_of_atoms_that_moved_over_0.15_angstrom": {"O2": [1.77, 9.44, 9.34], "O4": [8.49, 8.72, 5.48], "O5": [1.01, 8.69, 0.88], "O6": [3.35, 3.52, 7.22], "O7": [1.24, 1.71, 1.63], "O8": [3.2, 0.72, 4.77], "O9": [8.67, 1.79, 11.17], "O11": [4.02, -0.11, 7.18], "O13": [1.38, 8.4, 6.04], "O15": [9.03, 9.61, -0.15], "O16": [6.97, 5.01, 5.96], "O17": [9.81, 2.61, 2.05], "O18": [5.11, 5.9, 8.7], "O19": [7.42, 9.45, 9.14], "O21": [6.82, 10.62, 6.69], "O22": [7.24, 7.06, 10.59], "O24": [2.68, 1.33, 8.73], "O25": [8.6, 10.57, 2.97], "O26": [9.02, 3.0, 7.17], "O27": [5.74, 0.22, 3.58], "O29": [0.35, 1.11, 4.12], "O30": [7.08, 3.75, 10.52], "O31": [10.29, 10.41, 8.72], "O33": [4.21, 8.38, 8.34], "O35": [5.0, 6.67, 6.03], "O36": [9.53, 4.09, 11.17], "O37": [2.23, 6.18, 0.13], "O38": [6.08, 3.33, 7.89], "O39": [5.27, 1.74, 5.76], "O41": [3.37, 10.78, 11.3], "O43": [4.81, 7.89, 10.73], "O45": [0.82, 4.62, 8.1], "O46": [1.37, 3.33, 10.97], "O47": [8.0, 1.31, 8.69], "O48": [0.35, 0.16, -0.13], "O49": [1.07, 2.46, 6.92], "O50": [8.01, 2.15, 4.91], "O51": [9.19, 0.35, 6.34], "O53": [6.65, 10.77, 0.88], "O54": [9.21, 5.33, 8.95], "O58": [3.13, 4.63, 9.69], "O60": [10.19, 8.25, 7.41], "O62": [8.7, 6.33, 4.74], "O63": [4.29, 2.79, 10.93], "O64": [10.77, 9.71, 4.56], "O65": [10.67, 2.36, 9.35], "O66": [2.45, 9.61, 3.01], "O67": [6.2, 2.36, 1.86], "O68": [5.51, 11.17, 9.99], "O69": [3.74, 0.94, 1.99], "O70": [1.24, 10.94, 6.79], "O72": [7.29, 7.66, 7.4], "Zr74": [5.02, 4.6, 6.42], "Zr76": [0.64, 2.91, 3.15], "Zr78": [7.77, 10.97, 10.53], "Zr80": [8.5, 9.51, 7.43], "Zr81": [4.93, 1.06, 11.74], "Zr82": [6.16, 7.82, 9.09], "Zr84": [8.7, 3.24, 9.36], "Zr86": [5.17, 10.48, 5.52], "Zr87": [3.05, 1.58, 6.62], "Zr90": [9.46, 0.49, 4.28], "Zr94": [6.97, 7.17, 5.53], "Zr95": [7.14, 1.73, 6.79], "Zr97": [6.9, 9.69, 2.61], "Zr98": [-0.5, 1.26, 7.5], "Zr102": [3.7, 10.42, 9.26], "Zr104": [3.17, 7.48, 6.65], "Zr107": [3.38, 6.7, 9.84], "Fe109": [11.79, 9.43, 7.82]}}, {"charge": "+2", "unpaired_electrons": 4, "carriers": "on or beside the defect", "lowest_of_the_charges_tried_at_fermi_levels": "above 2.52 eV and below 3.70 eV", "formation_energy_in_r2scan_ev": -3.37, "correction_included_in_hse06_ev": 0.7, "bonds_of_the_added_Fe": "O at 2.08, O at 2.11, O at 2.15, O at 2.16, O at 2.19, O at 2.20 Å", "atoms_with_most_spin": [{"atom": "Fe109", "spin": 3.67}], "unpaired_electrons_tried_in_either_method": [0, 2, 4], "starts": {"HSE06": 3, "r²SCAN": 16}, "largest_force_ev_per_angstrom": 0.033, "relaxed_positions_of_atoms_that_moved_over_0.15_angstrom": {"O2": [2.1, 9.15, 9.69], "O4": [8.54, 8.81, 5.44], "O5": [0.98, 8.76, 1.0], "O6": [3.79, 3.42, 7.67], "O7": [1.28, 1.72, 1.58], "O8": [3.31, 0.78, 4.85], "O9": [8.73, 1.77, 11.18], "O10": [1.82, 7.13, 8.14], "O11": [4.15, -0.11, 7.28], "O15": [8.99, 9.57, -0.09], "O16": [7.05, 5.04, 5.95], "O18": [5.44, 5.77, 8.44], "O19": [7.4, 9.4, 9.14], "O21": [6.92, 10.61, 6.66], "O22": [7.25, 7.04, 10.57], "O24": [2.65, 1.27, 8.82], "O25": [8.62, 10.63, 2.98], "O26": [9.13, 3.0, 7.15], "O27": [5.8, 0.28, 3.61], "O29": [0.36, 1.14, 4.11], "O30": [7.02, 3.6, 10.56], "O31": [10.53, 10.4, 8.89], "O33": [4.22, 8.22, 8.24], "O35": [5.0, 6.63, 5.84], "O36": [9.49, 4.1, 11.1], "O37": [2.35, 6.4, 0.3], "O38": [6.46, 3.31, 7.96], "O39": [5.36, 1.76, 5.89], "O41": [3.48, 10.88, 11.38], "O43": [4.8, 7.86, 10.65], "O45": [0.91, 4.67, 8.11], "O46": [1.42, 3.5, 10.97], "O47": [8.12, 1.21, 8.69], "O48": [0.4, 0.17, -0.15], "O49": [1.3, 2.51, 6.99], "O50": [8.1, 2.11, 4.92], "O51": [9.34, 0.32, 6.44], "O53": [6.62, 10.82, 0.9], "O58": [3.13, 5.03, 9.71], "O60": [10.16, 8.23, 7.39], "O61": [2.47, 6.95, 3.34], "O62": [8.69, 6.36, 4.71], "O63": [4.1, 2.88, 10.78], "O64": [10.85, 9.72, 4.51], "O65": [10.72, 2.41, 9.35], "O67": [6.18, 2.39, 1.81], "O68": [5.56, 11.32, 10.03], "O69": [3.79, 1.03, 2.02], "O70": [1.38, 10.9, 6.83], "O72": [7.27, 7.71, 7.31], "Zr73": [2.04, 3.33, 9.06], "Zr74": [5.2, 4.6, 6.53], "Zr76": [0.68, 2.92, 3.08], "Zr77": [10.74, 2.17, 0.14], "Zr78": [7.74, 10.95, 10.53], "Zr80": [8.52, 9.5, 7.45], "Zr81": [4.98, 1.27, 11.77], "Zr82": [6.15, 7.68, 9.02], "Zr84": [8.65, 3.22, 9.29], "Zr85": [1.01, 6.89, 1.84], "Zr87": [3.24, 1.59, 6.75], "Zr89": [10.76, 6.41, 8.24], "Zr90": [9.51, 0.43, 4.35], "Zr92": [8.65, 4.07, 5.13], "Zr94": [6.99, 7.22, 5.45], "Zr95": [7.29, 1.71, 6.82], "Zr98": [-0.27, 1.14, 7.61], "Zr102": [3.76, 10.49, 9.37], "Zr103": [2.95, 4.37, 0.49], "Zr104": [3.16, 7.45, 6.55], "Zr107": [3.03, 7.18, 9.88], "Fe109": [12.05, 9.21, 7.94]}}, {"charge": "+1", "unpaired_electrons": 3, "carriers": "on or beside the defect", "lowest_of_the_charges_tried_at_fermi_levels": "above 3.70 eV and below 4.40 eV", "formation_energy_in_r2scan_ev": -0.47, "correction_included_in_hse06_ev": 0.29, "bonds_of_the_added_Fe": "O at 1.95, O at 2.00, O at 2.02, O at 2.08, O at 2.36 Å", "atoms_with_most_spin": [{"atom": "Fe109", "spin": 3.09}, {"atom": "Zr104", "spin": -0.1, "from_the_added_atom_angstrom": 2.7, "bonds": "O at 2.06, O at 2.08, O at 2.12, O at 2.13, O at 2.16, O at 2.21 Å"}], "other_minima": [{"uncorrected_energy_over_this_in_hse06_ev": 0.19, "unpaired_electrons": 5, "carriers": "some trapped elsewhere in the film"}, {"uncorrected_energy_over_this_in_hse06_ev": 0.57, "unpaired_electrons": 3}, {"uncorrected_energy_over_this_in_hse06_ev": 0.6, "unpaired_electrons": 5, "carriers": "some trapped elsewhere in the film"}, {"uncorrected_energy_over_this_in_hse06_ev": 0.71, "unpaired_electrons": 1}], "unpaired_electrons_tried_in_either_method": [1, 3, 5], "starts": {"HSE06": 6, "r²SCAN": 24}, "largest_force_ev_per_angstrom": 0.028, "relaxed_positions_of_atoms_that_moved_over_0.15_angstrom": {"O4": [8.54, 8.82, 5.58], "O25": [8.5, 10.68, 3.21], "O60": [10.17, 8.27, 7.45], "O64": [10.79, 9.68, 4.5], "O70": [1.59, 10.82, 6.64], "Zr90": [9.46, 0.42, 4.6], "Fe109": [11.99, 9.1, 7.55]}}, {"charge": "0", "unpaired_electrons": 4, "carriers": "on or beside the defect", "lowest_of_the_charges_tried_at_fermi_levels": "above 4.40 eV", "formation_energy_in_r2scan_ev": 3.0, "bonds_of_the_added_Fe": "O at 1.96, O at 2.00, O at 2.02, O at 2.08, O at 2.29 Å", "atoms_with_most_spin": [{"atom": "Fe109", "spin": 3.09}, {"atom": "Zr74", "spin": 0.27, "from_the_added_atom_angstrom": 5.8, "bonds": "O at 2.08, O at 2.13, O at 2.15, O at 2.19, O at 2.19, O at 2.47, O at 2.50 Å"}, {"atom": "Zr104", "spin": 0.19, "from_the_added_atom_angstrom": 2.8, "bonds": "O at 2.09, O at 2.10, O at 2.14, O at 2.17, O at 2.17, O at 2.23 Å"}], "other_minima": [{"uncorrected_energy_over_this_in_hse06_ev": 0.13, "unpaired_electrons": 2}], "unpaired_electrons_tried_in_either_method": [0, 2, 4], "starts": {"HSE06": 3, "r²SCAN": 16}, "largest_force_ev_per_angstrom": 0.024, "relaxed_positions_of_atoms_that_moved_over_0.15_angstrom": {"O4": [8.53, 8.83, 5.57], "O10": [1.82, 7.08, 8.37], "O18": [5.2, 5.91, 8.73], "O25": [8.49, 10.7, 3.2], "O60": [10.15, 8.28, 7.44], "O64": [10.78, 9.69, 4.49], "O70": [1.6, 10.82, 6.63], "Zr90": [9.45, 0.44, 4.6], "Fe109": [11.97, 9.1, 7.54]}}]}